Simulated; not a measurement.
{"formula": "Na6MnSe4", "space_group": "P6_3mc", "property": "magnetic ground state among collinear orders", "method": {"name": "r²SCAN+rVV10", "program": "dft", "known_error": "On insulators without a U in our tests, it told rightly whether a magnet has a net moment or is an antiferromagnet in 124 of 135, missed measured ordered moments by 0.4 μB on average, and gave an order to 9 of 22 that really have none."}, "notes": ["The moments are spins alone, and a site's is that within a sphere whose radius is about 0.4 of its atom's shortest bond.", "A label such as Se1 counts that element's sites, in the structure's order.", "Without a U, the gap in r²SCAN+rVV10 of a compound with moments on an open d shell can be several times too narrow."], "caution": "Some of these results are doubtful; see the notes after them.", "structure": {"cell": {"a": 9.307, "c": 7.145}, "sites": [["Na", "6c", 0.1475, 0.8525, 0], ["Na", "6c", 0.4701, 0.5299, 0.33], ["Mn", "2b", "1/3", "2/3", 0.7102], ["Se", "2b", "1/3", "2/3", 0.0637], ["Se", "6c", 0.1849, 0.8151, 0.6014]], "relaxed_in": "r²SCAN+rVV10", "starting_structure": "a measured one from the Crystallography Open Database"}, "values": {"magnetic_order": "antiferromagnetic", "kind_of_order_is_decided_in_this_method": true, "net_moment_μB_per_formula_unit": 0.0, "site_moments_μB": {"Mn": [4.21, -4.21], "Se1": [0.03, -0.03], "Se2": [0.03, -0.03]}, "list_of_orders": [{"order": "the ground state's order (spins opposed in half of the Mn–Mn pairs at 6.45 Å)", "energy_meV_per_magnetic_atom": -1.8}, {"order": "spins opposed in 2/3 of the Mn–Mn pairs at 6.45 Å", "energy_meV_per_magnetic_atom": -1.5}, {"order": "spins opposed in 1/3 of the Mn–Mn pairs at 6.45 Å", "energy_meV_per_magnetic_atom": -1.3}, {"order": "spins opposed in all of the Mn–Mn pairs at 6.45 Å", "energy_meV_per_magnetic_atom": -0.9}, {"order": "parallel spins", "energy_meV_per_magnetic_atom": 0}]}, "ground_state": {"method": "r²SCAN+rVV10", "program": "dft", "energy_above_hull_meV_per_atom": 0}, "notes_on_the_results": {"notes": ["By their coarse meshes of k-points, the list's energies can be several meV off.", "Spins are opposed in half of the Mn–Mn pairs at 6.45 Å and in all at 7.15 Å.", "This is the lowest state found from five collinear starts. The list's distances and energies, per Mn, are from rougher runs with fewer k-points, on the structure relaxed from parallel spins. With the full k-points, and relaxed only where that promised a gain, this state lies 1.8 meV per Mn below parallel spins."]}}